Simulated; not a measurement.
{"material": "amorphous Zr₄₈Ta₄₂Hf₁₀ oxide", "nominal_atomic_percent": {"Hf": 3.12, "O": 68.85, "Ta": 13.08, "Zr": 14.95}, "how_its_cells_were_made": "The learned potential PET-MAD-S 1.6 cooled 6 melts of about 100 atoms (starting temperature 4100 to 4500 K) at 90 to 99 K/ps, with its pressure corrected to DFT's, to 45% of their starting temperature, and then to 300 K in a few ps. VASP, in r²SCAN+rVV10 without spin, then relaxed each glass's atoms and volume at 0 K. Springs kept the hot anions from pairing. So fast a quench leaves more disorder than a real glass has, and the composition may really crystallise or unmix.", "cell": "Number 4 of 6. One cell's values scatter about the glass's.", "atoms_in_the_cell": {"Hf": 4, "O": 68, "Ta": 12, "Zr": 15}, "structure": {"method": "A learned potential's quench, last relaxed in r²SCAN+rVV10 by our DFT code.", "cubic_cell_side_angstrom": 10.833, "positions_angstrom": {"Hf": [[5.41, 6.64, 7.38], [4.08, 9.37, 1.35], [7.74, 1.43, 4.4], [10.67, 5.18, 0.26]], "O": [[6.16, 8.46, 8.09], [4.35, 8.26, 3.37], [0.05, 5.2, 7.54], [9.94, 9.83, 5.21], [0.6, 7.77, 7.14], [0.48, 6.48, 2.32], [6.76, 9.27, 10.48], [2.08, 5.12, 0.45], [9.3, 9.56, 10.36], [5.84, 1.28, 3.63], [0.57, 3.58, 3.7], [3.93, 5.56, 8.62], [1.46, 1.26, 10.64], [1.6, 8.47, 4.43], [9.01, 2.47, 3.21], [7.4, 1.08, 0.68], [9.23, 7.81, 8.22], [2.06, 9.34, 2.13], [3.67, 7.37, 6.73], [9.05, 4.77, 5.28], [0.89, 3.81, 9.65], [2.56, 2.63, 2.03], [7.03, 3.97, 0.21], [9.25, 5.02, 1.89], [9.11, 8.63, 2.25], [10.05, 0.61, 1.26], [3.89, 10.39, 7.93], [4.61, 0.08, 10.75], [2.91, 4.45, 6.51], [4.35, 3.96, 3.86], [10.51, 10.27, 8.14], [9.56, 7.15, 4.61], [7.75, 6.08, 6.96], [8.76, 1.13, 6.15], [9.88, 1.65, 9.39], [5.14, 2.7, 1.51], [6.43, 6.25, 9.24], [1.89, 7.09, 9.14], [5.45, 5.92, 1.53], [10.52, 7.05, 10.4], [6.43, 0.41, 8.8], [6.91, 3.0, 5.39], [3.2, 7.39, 1.35], [2.62, 2.1, 7.76], [2.97, 1.97, 4.76], [6.58, 0.18, 5.74], [9.25, 4.7, 9.71], [0.21, 3.28, 1.12], [3.74, 3.05, 10.05], [1.13, 9.59, 10.01], [8.3, 3.21, 7.69], [3.76, 0.21, 2.69], [2.93, 5.93, 3.62], [7.0, 5.25, 3.49], [6.02, 2.87, 8.94], [7.83, 6.81, 0.55], [3.94, 10.33, 5.19], [5.99, 9.64, 2.03], [8.01, 10.6, 3.34], [0.64, 0.78, 3.61], [5.87, 4.57, 7.17], [5.67, 6.23, 5.35], [7.02, 8.46, 4.51], [1.58, 0.0, 6.06], [0.17, 2.14, 6.77], [4.91, 1.96, 6.78], [4.23, 8.41, 10.21], [0.94, 5.7, 5.18]], "Ta": [[2.1, 2.99, 0.17], [3.33, 0.83, 6.58], [5.18, 9.79, 9.16], [10.65, 2.04, 2.51], [10.54, 0.31, 6.51], [8.8, 8.83, 4.04], [7.13, 4.86, 5.5], [1.95, 7.49, 2.89], [10.64, 0.22, 10.27], [0.22, 8.25, 9.06], [4.25, 2.19, 3.04], [7.3, 5.31, 1.47]], "Zr": [[5.82, 1.83, 10.71], [9.78, 6.53, 6.61], [4.92, 6.27, 3.44], [10.33, 3.32, 8.23], [7.94, 10.09, 1.19], [7.73, 7.83, 9.6], [2.19, 10.37, 3.97], [2.11, 6.32, 7.15], [3.32, 6.45, 10.41], [10.28, 5.29, 3.74], [5.65, 9.97, 4.11], [4.1, 3.48, 8.02], [7.35, 4.45, 8.99], [2.36, 4.1, 4.62], [6.92, 1.58, 7.24]]}}, "density": {"method": "The volume that VASP's r²SCAN+rVV10 gave after the learned potential's quench.", "known_error": "It was 4% from the measured density (root mean square) in 45 oxide glasses and dense films.", "g_per_cm3": 6.98}, "thermal_conductivity": {"method": "Calculated by the harmonic theory of Allen and Feldman, in r²SCAN+rVV10 without spin, by our plane-wave PAW DFT code. That relaxed the cell's atoms again at its volume, to 0.003 eV/Å, and found its force constants by perturbation theory, at 500 eV and Γ. They were interpolated to 4×4×4 wavevectors, with the long-ranged forces of the Born charges. A mode's diffusivity sums its couplings to the others by the heat flux, and we gave that sum's delta function a Gaussian's standard deviation of 1.2 meV, which is four spacings of the lower half of the modes. The modes have Bose–Einstein statistics, and the structure is frozen at every temperature. Anharmonicity, the long free paths of sound waves, any electrons' heat and a film's interfaces are left out.", "known_error": "It usually reads low, and it failed its check on films. For about 55 bulk oxide glasses at room temperature, it gave a median 0.8 of the measured value, and 0.65 to 1.1 for eight in ten. About a quarter of those were measured as diffusivities, which we multiplied by our own heat capacities. For 19 oxide and nitride films the median was 0.8 too, but that range was 0.5 to 1.6, and it predicted the changes between one laboratory's films no better than assuming none. In–Zn and In–Ga–Zn oxides read 0.45 to 0.75, and no oxide of Hf or Zr could be checked. Other temperatures are nearly unchecked, and the cold values can be much lower still, as Si₃N₄'s was at 100 K.", "at_300_k_w_per_m_k": 0.829, "along_x_y_and_z_at_300_k_w_per_m_k": [0.826, 0.827, 0.836], "by_temperature_w_per_m_k": {"100 K": 0.402, "150 K": 0.562, "200 K": 0.68, "250 K": 0.767, "300 K": 0.829, "400 K": 0.909, "500 K": 0.954, "600 K": 0.981}}, "dielectric_response": {"method": "Perturbation theory in r²SCAN+rVV10 by our DFT code, on a shifted 2×2×2 mesh, with the ions' part from the harmonic modes at Γ. One soft mode can dominate that part in a cell.", "known_error": "These weren't themselves checked against measurements. In 356 oxide cells both constants were a median 2% above those of a method in VASP, whose static constant erred by about 25% against measured oxides. That one was 1.6 to 1.8 times too high for five of nine films with much La or Zr, and only 0.4 to 0.6 of the four highest measured constants, those of Nb₂O₅, SrTa₂O₆, LaLuO₃ and a bismuth borate.", "electronic_dielectric_constant": 4.54, "static_dielectric_constant": 23.2, "mean_born_charges_e": {"Hf": 5.16, "O": -2.54, "Ta": 6.11, "Zr": 5.26}}, "run_times": ["r²SCAN+rVV10 relaxation, perturbation theory with a field and Allen–Feldman sums in our DFT code (99 atoms): 627 s on 16 vCPUs (AMD EPYC)."]}